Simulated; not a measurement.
{"formula": "RbAu(IO3)4", "space_group": "C2", "property": "spin–orbit splittings at the band edges", "method": {"name": "r²SCAN with spin–orbit coupling", "program": "dft", "known_error": "In our tests on 11 semiconductors with no atom heavier than tellurium, r²SCAN's split-off energies were typically 5% under the measured ones (in Carrier and Wei, arXiv:cond-mat/0403409), while its gaps are usually too narrow, and its spin splittings have had only one test against measurement (Sakano et al., arXiv:1205.3005)."}, "notes": ["The bands, and so the gap, were made self-consistent with spin–orbit coupling, with no atom moved.", "Coordinates of k are in the reciprocal axes of the conventional cell.", "The remaining notes are on the crystal's structure and ground state.", "In our tests on compounds of Rh, Ir, Pd, Pt or Au with oxygen or a halogen, the gap in r²SCAN was typically 30 to 50% narrower than HSE06's, which may itself be too wide."], "structure": {"cell": {"a": 13.637, "b": 5.549, "c": 8.395, "beta": 108.8}, "sites": [["Rb", "2a", 0, 0.0008, 0], ["Au", "2b", 0, 0.1697, 0.5], ["I", "4c", 0.1544, 0.4753, 0.3453], ["I", "4c", 0.1782, 0.4261, 0.833], ["O", "4c", 0.0297, 0.5481, 0.1996], ["O", "4c", 0.1007, 0.1513, 0.7307], ["O", "4c", 0.1185, 0.1665, 0.409], ["O", "4c", 0.15, 0.6371, 0.5292], ["O", "4c", 0.199, 0.3009, 0.04], ["O", "4c", 0.2025, 0.8355, 0.1973]], "relaxed_in": "r²SCAN", "starting_structure": "a measured one from the Crystallography Open Database"}, "values": {"r²SCAN_gap_without_the_coupling_eV": 2.64, "r²SCAN_gap_with_the_coupling_eV": 2.64, "valence_top_at": "near k = (0, 0.25, 0.5)", "conduction_bottom_at": "near k = (0.96, 0.01, −0.35)", "valence_spin_splitting_meV": 25, "conduction_spin_splitting_meV": 18, "conduction_spin_splitting_coefficient_α_eV_Å": 0.1}, "measured": ["Measured: band gap 2.5 eV."], "ground_state": {"method": "r²SCAN", "program": "dft", "energy_above_hull_meV_per_atom": 0, "magnetic_order": "none"}, "notes_on_the_results": {"notes": ["Without the coupling, neither edge is a threefold level that lies clear of the other bands, so no split-off energy is given.", "Spins at the valence edge: the band's two branches lie 25 meV apart, with their spins along [0 1 0]. The edge is a valley away from the k-points at which time reversal makes them meet, so it has no linear coefficient. Of such points the band comes nearest to the edge at the zone-boundary point k = (0, 0, 0.5), 22 meV lower, near which its branches part by 2αk, with α of 0.13 eV Å roughly along [1 0 2], 0.09 roughly along [2 0 −3], and 0.07 at right angles to both.", "Spins at the conduction edge: the band's two branches lie 18 meV apart. The edge lies 0.112 Å⁻¹ from the zone-boundary point k = (1, 0, −0.5), where time reversal makes them meet, and 5.6 meV lower than the band there. Near that point they part by 2αk, with a linear coefficient α of 0.10 eV Å across [0 1 0] and under 0.05 along it. The spins mix Rashba's pattern with a radial one. Their component along any one axis makes up at most 53% of their squared length, with each direction of k weighted by its splitting squared. Rashba's pattern makes up 22% of the spins' squared length, with the same weights."]}, "run_times": {"this_property": ["r²SCAN+SOC single point with band energies (18 atoms, 36 k-points, with a search for the band edges over many further k-points): 72 s on 16 vCPUs (AMD EPYC)."]}}